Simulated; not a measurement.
{"formula": "Ca2SiSe4", "space_group": "Pnma", "property": "point defect", "of": {"defect": "interstitial H"}, "method": {"name": "HSE06 supercell at one k-point, with the atoms held where r²SCAN+rVV10 left them after a search in PBEsol, and corrected for its size", "program": "VASP 6.6.1, with our DFT code for the band gap and the permittivities, and pydefect 0.10.1 for the correction", "known_error": "Hydrogen's levels were 0.09 eV from measured ones on average in eight semiconductors, though in wide gaps it came out deep where a shallow state is also seen."}, "notes": ["Charges from +1 to −1 were calculated, in a supercell of 56 atoms whose images lie 10.7 Å apart. There, at one mean-value k-point, away from Γ, VASP relaxed eleven defect structures with PBEsol, and then, with r²SCAN+rVV10, the best at each charge that the defect held. A relaxation stops, often at its first step in the second functional, once it is predicted to gain under 4 meV more in the first or 8 meV in the second, and that gain is counted. One that runs out of steps may have up to 50 meV left. The size correction (after Kumagai and Oba) uses a static permittivity of 7.8 to 8.6 by axis.", "Only its likeliest places were calculated, so a lower one may have been missed. Only the nearest neighbours are listed, so longer bonds may be left out.", "The remaining notes are on the crystal's structure and ground state.", "The gap in r²SCAN+rVV10 is typically 20 to 30% too narrow, by our tests."], "caution": "Some of these results are doubtful; see the notes after them.", "values": {"host_band_gap_eV": 3.46, "stable_charges": [1, -1], "transition_levels": [{"charges": "+1/-1", "above_valence_band_eV": 1.95, "below_conduction_band_eV": 1.51}]}, "structure": {"cell": {"a": 14.038, "b": 8.527, "c": 6.521}, "sites": [["Ca", "4a", 0, 0, 0], ["Ca", "4c", 0.2275, 0.25, 0.4767], ["Si", "4c", 0.4074, 0.25, 0.9005], ["Se", "4c", 0.0586, 0.25, 0.7297], ["Se", "4c", 0.4085, 0.25, 0.2464], ["Se", "8d", 0.1702, 0.5399, 0.2606]], "relaxed_in": "r²SCAN+rVV10", "starting_structure": "a calculated one from the Materials Project"}, "ground_state": {"method": "r²SCAN+rVV10", "program": "our DFT code", "energy_above_hull_meV_per_atom": 8, "magnetic_order": "none"}, "notes_on_the_results": {"notes": ["VASP then ran HSE06 on three of the defect's structures and on the perfect cell, with the atoms held. Those are the states that were stable in r²SCAN or might become so, and the hybrid hasn't tested any other charge. The valence-band top is the perfect cell's highest level, moved by r²SCAN's step from its k-point to the true top, and the gap of 3.5 eV is HSE06's by our DFT code.", "As the Fermi level rises through the gap, the defect's charge goes from +1 to −1. (+1/−1) lies 1.95 eV above the valence-band top and 1.51 eV below the conduction-band bottom. It takes more than one electron at once (negative U), and there the charge 0 lies 0.52 eV higher.", "Counting from the valence-band top, the study from r²SCAN+rVV10's energies, in the same gap, has (+1/−1) at 1.81 eV.", "At a charge of +1, it has 1 Se at 1.50 Å. At a charge of −1, it has 1 Si at 1.54 Å, and one Si atom has moved 0.7 Å towards it.", "HSE06 often makes so wide a gap too narrow, by a few tenths of an eV or, in the widest, by over 2 eV, so levels may lie further from one edge or both than is given, and one just inside the true gap may be missed.", "The remaining notes are on the crystal's structure and ground state.", "Learned potentials relaxed some other structures of this formula and put them higher, and DFT didn't calculate them, so one may still be lower."]}, "run_times": {"this_property": ["Our DFT code, r²SCAN single point (28 atoms, 12 k-points): 21 s on 4 vCPUs (AMD EPYC).", "Our DFT code, r²SCAN single point (28 atoms, 48 k-points): 18 s on 16 vCPUs (AMD EPYC).", "Our DFT code, r²SCAN single point with band energies, 3 runs (28 atoms, 12 k-points): from 12 s (bands at 12 k-points) to 42 s (bands at 80 k-points) on 16 vCPUs (AMD EPYC), summing to 78 s.", "Our DFT code, HSE06 single point with band energies (28 atoms, 18 k-points, bands at 3 k-points): 4.7 min on 32 vCPUs (AMD EPYC).", "Our DFT code, r²SCAN single point with band energies (28 atoms, 30 k-points, bands at 4 k-points): 15 s on 16 vCPUs (AMD EPYC).", "Our DFT code, r²SCAN DFPT Γ-point phonons, permittivity and Born charges with their ground state (28 atoms, 24 k-points, further k-points of its own for the field's response): 3.1 min on 16 vCPUs (AMD EPYC).", "pydefect, finite-size charge corrections, 13 runs: 2 to 3 s each on 4 vCPUs (AMD EPYC), summing to 36 s.", "Its runs, timed or not, include those on the perfect crystal, and the semilocal search for the defect's structures."]}}